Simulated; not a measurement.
{"material": "amorphous Si₉₅Sr₅ oxide", "family": "silicate glasses and oxynitrides", "design": {"base": "Si", "second": "Sr", "second_percent": 5, "third": null, "third_percent": 0, "fourth": null, "fourth_percent": 0, "nitrogen": 0}, "nominal_atomic_percent": {"O": 66.1, "Si": 32.2, "Sr": 1.69}, "method": "One cell of this glass, which learned potentials quenched from the melt and DFT then relaxed. One cell's values scatter about the glass's. Springs kept the hot anions from pairing. So fast a quench leaves more disorder than a real glass has, and the composition may really crystallise or unmix. VASP then calculated the cells in r²SCAN+rVV10 at one k-point, without spin. A cell counts as relaxed if no force is over 0.15 eV/Å. A learned potential proposes how the ions follow a strain or a field, and directions in which it slides are pinned. That can leave one cell's modulus a fifth too high. The moduli are Voigt's averages, an upper bound. Neighbours are counted within 1.32 times the cation's usual distance to its three nearest anions, and their means are over the cations. The mean bond length averages each kind of bond's median. The formation energy is from the elements' crystals and molecules, whose runs had their own cutoff and k-meshes, with no correction. The electrons' responses are plain r²SCAN's. The spectrum is of independent electrons on a finer mesh, with the empty bands raised by HSE06's shift. Tauc's line is fitted where α is 30,000 to 200,000 per cm, and no gap is given where it ends well below the cells' lowest transitions. The index is at 633 nm, from ε∞ in a finite field, with that spectrum's dispersion.", "check_against_measurements": {"summary": "Against measurements on dense films and bulk glasses of oxides and oxynitrides, this method's mean error, and its root-mean-square error in a change, were: density 1% low and 5% (45 cases); Young's modulus 18% low and 21% (29 cases); index 1% high and 3% (34 cases); dielectric constant κ 3% low and 37% (76 cases); Tauc gap 13% low and 23% (31 cases, and 1 with no value). Over amorphous materials of all sorts, they were 1% high and 2% for 50 bond lengths, and 1% high and 13% for 53 coordination numbers. No formation energy or thermal conductivity was compared.", "properties": {"density": {"bar": "met", "least_change_taken_as_resolved": "12%"}, "Young's modulus": {"bar": "missed, with an error in a change of 21% (23% among films), against a bar of 11% and 64% for predicting no change", "least_change_taken_as_resolved": "26%"}, "refractive index": {"bar": "missed, with an error in a change of 4.1% among films, against a bar of 3.5% and 19% for predicting no change", "least_change_taken_as_resolved": "7%"}, "dielectric constant κ": {"bar": "missed, with an error in a change of 37% (45% among films), against a bar of 15% and 90% for predicting no change", "least_change_taken_as_resolved": "57%"}, "Tauc gap": {"bar": "missed, with an error in a change of 23%, against a bar of 9% and 39% for predicting no change", "least_change_taken_as_resolved": "26%"}, "mean bond length": {"bar": "missed, with an error in a change of 2.7% among films, against a bar of 2% and 22% for predicting no change", "least_change_taken_as_resolved": "4%"}, "mean coordination number": {"bar": "missed, with an error in a change of 13% (15% among films), against a bar of 10% and 69% for predicting no change", "least_change_taken_as_resolved": "17%"}}}, "atoms_in_the_cell": {"O": 67, "Si": 33, "Sr": 1}, "density_g_per_cm3": 2.357, "youngs_modulus_gpa": 74.247, "mean_coordination": 4.088, "mean_bond_length_angstrom": 1.67, "formation_energy_ev_per_atom": -2.977, "static_dielectric_constant": 4.103, "refractive_index": 1.484, "tauc_gap_ev": 7.314, "bulk_modulus_gpa": 38.552, "shear_modulus_gpa": 31.487, "electronic_dielectric_constant": 2.179, "hse06_gap_between_levels_at_gamma_ev": 5.916, "failures": [], "structure_from_the_learned_potential": {"cubic_cell_side_angstrom": 11.395, "positions_angstrom": {"O": [[6.802, 8.261, 3.743], [1.859, 7.778, 4.416], [0.441, 2.747, 8.438], [4.331, 8.547, 11.306], [6.724, 10.365, 2.194], [4.937, 0.875, 2.665], [9.332, 9.445, 10.651], [3.765, 3.612, 5.839], [2.515, 5.226, 7.471], [7.527, 11.254, 9.823], [9.371, 9.829, 7.232], [10.599, 4.31, 3.803], [1.274, 10.191, 5.303], [2.459, 8.96, 9.532], [11.177, 8.24, 9.343], [9.168, 3.126, 8.248], [10.598, 3.76, 6.48], [9.207, 9.923, 4.532], [0.907, 5.666, 11.293], [8.314, 0.817, 7.247], [5.129, 3.452, 10.33], [11.35, 5.45, 8.139], [10.374, 4.318, 9.964], [1.496, 7.544, 7.498], [3.094, 2.763, 8.254], [1.34, 3.375, 4.897], [10.608, 2.328, 1.987], [6.085, 6.582, 10.501], [0.905, 10.053, 7.85], [7.24, 4.857, 9.177], [5.951, 2.981, 3.946], [11.34, 9.031, 3.258], [5.002, 4.496, 7.962], [1.954, 0.838, 6.991], [5.131, 3.18, 1.448], [3.269, 4.694, 0.413], [8.906, 8.914, 2.176], [10.845, 0.417, 6.533], [5.373, 8.338, 5.942], [10.008, 6.832, 11.184], [0.77, 0.738, 0.626], [6.675, 2.455, 8.452], [1.848, 0.868, 9.583], [7.571, 2.843, 5.965], [6.678, 8.997, 10.359], [3.103, 2.082, 0.133], [1.177, 4.184, 2.034], [5.062, 10.172, 4.217], [2.324, 6.605, 1.992], [3.371, 2.856, 3.364], [8.034, 8.074, 6.131], [10.045, 0.082, 9.091], [10.811, 8.281, 5.676], [10.332, 11.219, 2.437], [10.171, 4.747, 1.191], [9.517, 0.594, 0.156], [6.534, 9.719, 7.782], [8.532, 7.298, 9.225], [6.581, 7.872, 1.276], [4.237, 7.666, 3.567], [7.06, 0.67, 4.23], [3.036, 5.386, 4.15], [2.953, 10.816, 0.002], [6.368, 7.056, 7.938], [5.356, 1.318, 6.037], [4.754, 10.471, 9.464], [0.637, 5.749, 5.642]], "Si": [[9.761, 7.97, 10.09], [10.69, 5.337, 11.151], [6.478, 1.972, 5.129], [1.117, 5.989, 7.182], [10.641, 3.91, 8.259], [9.351, 8.991, 5.861], [9.637, 11.39, 7.533], [7.132, 6.453, 9.242], [5.985, 11.256, 3.336], [2.829, 6.836, 3.514], [1.142, 8.657, 8.606], [2.148, 0.827, 11.173], [0.011, 4.28, 5.225], [9.097, 11.029, 10.326], [7.987, 2.398, 7.476], [6.656, 8.278, 6.962], [3.586, 9.701, 10.43], [4.862, 2.493, 2.869], [1.923, 5.29, 1.087], [10.674, 0.897, 1.272], [0.642, 8.77, 4.689], [7.305, 8.852, 2.317], [3.587, 4.04, 7.371], [0.87, 11.071, 6.618], [9.935, 9.809, 3.064], [6.004, 3.799, 9.024], [2.845, 3.82, 4.538], [4.136, 3.349, 0.191], [10.974, 3.879, 2.283], [1.754, 1.876, 8.321], [5.842, 7.968, 11.26], [6.397, 10.193, 9.355], [5.328, 8.55, 4.329]], "Sr": [[4.268, 10.949, 6.699]]}}, "structure_relaxed_by_dft": {"cubic_cell_side_angstrom": 11.369, "positions_angstrom": {"O": [[6.815, 8.254, 3.736], [1.888, 7.758, 4.428], [0.455, 2.749, 8.425], [4.323, 8.52, 11.287], [6.721, 10.339, 2.16], [4.937, 0.88, 2.624], [9.299, 9.442, 10.623], [3.743, 3.58, 5.83], [2.496, 5.197, 7.466], [7.495, 11.248, 9.815], [9.373, 9.792, 7.237], [10.558, 4.316, 3.802], [1.28, 10.171, 5.291], [2.448, 8.949, 9.518], [11.148, 8.227, 9.332], [9.152, 3.08, 8.238], [10.562, 3.746, 6.475], [9.209, 9.895, 4.536], [0.88, 5.678, 11.266], [8.276, 0.788, 7.221], [5.114, 3.459, 10.297], [11.301, 5.445, 8.127], [10.333, 4.307, 9.949], [1.493, 7.526, 7.49], [3.106, 2.755, 8.26], [1.319, 3.359, 4.883], [10.58, 2.33, 2.006], [6.074, 6.547, 10.472], [0.897, 10.037, 7.829], [7.244, 4.837, 9.131], [5.935, 2.976, 3.933], [11.333, 8.99, 3.25], [5.001, 4.492, 7.928], [1.958, 0.845, 6.979], [5.117, 3.207, 1.441], [3.245, 4.699, 0.391], [8.91, 8.894, 2.161], [10.817, 0.429, 6.514], [5.36, 8.337, 5.923], [9.95, 6.825, 11.162], [0.765, 0.75, 0.632], [6.649, 2.435, 8.428], [1.851, 0.855, 9.57], [7.562, 2.832, 5.948], [6.659, 8.967, 10.32], [3.095, 2.088, 0.14], [1.165, 4.19, 2.028], [5.054, 10.148, 4.178], [2.312, 6.6, 1.99], [3.354, 2.833, 3.35], [8.023, 8.045, 6.127], [10.019, 0.109, 9.077], [10.807, 8.247, 5.677], [10.326, 11.195, 2.449], [10.131, 4.743, 1.193], [9.485, 0.606, 0.176], [6.52, 9.704, 7.761], [8.509, 7.294, 9.179], [6.585, 7.841, 1.264], [4.255, 7.622, 3.55], [7.052, 0.667, 4.202], [3.026, 5.359, 4.14], [2.952, 10.792, 0.03], [6.331, 7.04, 7.92], [5.344, 1.31, 6.012], [4.734, 10.449, 9.445], [0.632, 5.736, 5.634]], "Si": [[9.724, 7.966, 10.062], [10.641, 5.339, 11.128], [6.47, 1.963, 5.107], [1.106, 5.974, 7.178], [10.61, 3.892, 8.254], [9.345, 8.954, 5.862], [9.616, 11.361, 7.518], [7.118, 6.434, 9.208], [5.979, 11.229, 3.299], [2.836, 6.815, 3.509], [1.134, 8.645, 8.592], [2.147, 0.826, 11.162], [11.366, 4.271, 5.22], [9.067, 11.028, 10.31], [7.964, 2.371, 7.459], [6.64, 8.259, 6.946], [3.576, 9.68, 10.42], [4.85, 2.494, 2.848], [1.907, 5.297, 1.075], [10.648, 0.902, 1.285], [0.661, 8.742, 4.686], [7.31, 8.824, 2.299], [3.581, 4.024, 7.359], [0.87, 11.057, 6.598], [9.933, 9.78, 3.065], [5.996, 3.79, 8.995], [2.827, 3.796, 4.526], [4.123, 3.358, 0.182], [10.937, 3.882, 2.284], [1.763, 1.87, 8.314], [5.832, 7.934, 11.232], [6.377, 10.178, 9.335], [5.333, 8.527, 4.305]], "Sr": [[4.259, 10.908, 6.662]]}}, "run_times": ["melt and quench on the learned potential PET-MAD-S 1.6 (with VASP's single points, to correct its pressure), 6 runs (100 to 101 atoms): 6,493 to 7,587 s each on 4 vCPUs (AMD EPYC).", "r²SCAN+rVV10 relaxation in VASP, 6 runs (100 to 101 atoms): 298 to 774 s each on 16 vCPUs (AMD EPYC, Intel Xeon).", "r²SCAN response to a field in VASP, 4 runs (100 to 101 atoms): 816 to 1,301 s each on 16 vCPUs (AMD EPYC, Intel Xeon).", "r²SCAN response to a field in VASP (again, by damped steps, as the Born charges had missed their sum rule), 4 runs (100 to 101 atoms): 1,382 to 2,436 s each on 16 vCPUs (AMD EPYC, Intel Xeon).", "r²SCAN+rVV10 force constants in VASP, 4 runs (100 to 101 atoms): 527 to 655 s each on 16 vCPUs (AMD EPYC, Intel Xeon).", "r²SCAN+rVV10 elastic constants in VASP, 6 runs (100 to 101 atoms): 516 to 1,176 s each on 16 vCPUs (AMD EPYC, Intel Xeon).", "HSE06 levels in VASP, 4 runs (100 to 101 atoms): 149 to 200 s each on 16 vCPUs (AMD EPYC).", "r²SCAN optical spectrum in VASP, 4 runs (100 to 101 atoms): 349 to 766 s each on 16 vCPUs (AMD EPYC, Intel Xeon)."]}